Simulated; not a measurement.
{"formula": "Mn2Fe7", "space_group": "P-3m1", "property": "magnetic ground state among collinear orders", "method": {"name": "r²SCAN", "program": "dft", "known_error": "On metals of V to Ni other than oxides and halides in our tests, it told rightly whether a magnet has a net moment or is an antiferromagnet in 82 of 96, made strong magnets' net moments 14% too large on average, and gave moments to 13 of 22 that have no magnetic order. Its competing phases and elements may have used one too. Put on one zero, their energies agreed within 0.13 meV per atom in nine of ten, but about one magnetic run in fifty ended in another state."}, "notes": ["The moments are spins alone, and a site's is that within a sphere whose radius is about 0.4 of its atom's shortest bond.", "A label such as Fe1 counts that element's sites, in the structure's order.", "Moments that are too large can reverse the polarisation's sign, as they do in iron.", "r²SCAN puts the magnetic metals Cr, Fe and Co too low in energy beside many of their compounds, so one that has been made can seem unstable, most of all where that element is among its competing phases.", "In our tests r²SCAN made most magnetic metals' net moments too large, a few by over half. A weak moment can be several times too large, and even a large one may not be real."], "caution": "Some of these results are doubtful; see the notes after them.", "values": {"magnetic_order": "ferromagnetic", "kind_of_order_is_decided_in_this_method": true, "net_moment_μB_per_formula_unit": 26.19, "magnetisation_T": 2.71, "site_moments_μB": {"Mn": 3.51, "Fe1": 2.8, "Fe2": 2.87, "Fe3": 2.87, "Fe4": 2.96}, "spin_polarisation_at_fermi_level_percent": -64, "list_of_orders": [{"order": "parallel spins", "energy_meV_per_magnetic_atom": 0}, {"order": "Fe opposed to Mn (spins opposed in none of the Fe2–Fe2 pairs at 2.45 Å, none of the Fe3–Fe4 pairs at 2.49 Å, none of the Fe2–Fe3 pairs at 2.50 Å, none of the Fe1–Fe4 pairs at 2.52 Å and all of the Fe2–Mn pairs at 2.53 Å)", "energy_meV_per_magnetic_atom": 63}, {"order": "spins opposed in all of the Fe2–Fe2 pairs at 2.45 Å, none of the Fe3–Fe4 pairs at 2.49 Å, none of the Fe2–Fe3 pairs at 2.50 Å, none of the Fe1–Fe4 pairs at 2.52 Å and none of the Fe2–Mn pairs at 2.53 Å", "energy_meV_per_magnetic_atom": 75}]}, "structure": {"cell": {"a": 4.139, "c": 7.588}, "sites": [["Mn", "2d", "1/3", "2/3", 0.2283], ["Fe", "1a", 0, 0, 0], ["Fe", "2c", 0, 0, 0.3386], ["Fe", "2d", "1/3", "2/3", 0.5652], ["Fe", "2d", "1/3", "2/3", 0.8929]], "relaxed_in": "r²SCAN", "starting_structure": "a calculated one from the Open Quantum Materials Database"}, "ground_state": {"method": "r²SCAN", "program": "dft", "energy_above_hull_meV_per_atom": 104}, "notes_on_the_results": {"notes": ["By their coarse meshes of k-points, the list's energies can be several meV off.", "The polarisation is averaged over about 0.1 eV, and is negative since it favours the minority spin.", "This is the lowest state found from 62 collinear starts. The list's distances and energies, per Mn or Fe atom, are from rougher runs with fewer k-points, on one structure close to the final one. With the two compared states relaxed and with the full k-points, the best other state of this shape lies 54 meV per Mn or Fe atom higher. One opposed order ends in a cell of another shape, which differs from this one by a strain of up to 10%, and lies 35 meV per Mn or Fe atom above this state. That isn't a coupling of the spins. The list leaves out further states, from +153 up."]}}